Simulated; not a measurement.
{"material": "amorphous Be₂Y₂O₅ on GaN", "family": "amorphous insulators on GaN and silicon carbide", "design": {"channel": "GaN", "host": "Be", "guest": "Y", "share": 0.5, "nitrogen": 0}, "what": "one cell of amorphous Be₂Y₂O₅", "formula": "Be26Y26O65", "method": "Quenched from the melt with the learned potential PET-MAD, which also gave the vibrations, and relaxed with its cell in r²SCAN (our DFT code). The gap with vibrations is from one snapshot, so its difference from the gap at rest is noisy. A gap is at Γ. It passes over one filled level for every 20 anions, and up to as many empty ones that are spread over fewer than ten atoms. The optical permittivity is from r²SCAN in VASP.", "check_against_measurements": {"summary": "Barriers for holes were compared with 18 photoemission values from three groups, mostly of simple oxides on GaN. A change of insulator within one group's values was 0.63 eV off, against 1.03 eV for predicting no change, but among the metal oxides alone it was hardly better than predicting no change. Barriers for electrons failed the same check (1.6 eV off, no better than no change), and oxynitrides, the interface's own dipole and the other properties are unchecked.", "properties": {"barrier for holes": {"bar": "missed, with an error in a change of 0.63 eV, where 0.5 was allowed and predicting no change gives 1.03", "least_change_taken_as_resolved": "0.65 eV"}}, "failed": {"barrier for electrons": "an error in a change of 1.63 eV, against a bar of 0.50 and 1.60 for predicting no change"}}, "known_limit": "Against 12 measured cases on GaN and SiC, ten of this method's conduction edges were within about 0.8 eV, as often high as low. MgO's was about 3 eV too low, and that of an oxide of Al and Ti 1.5 eV too high. So a change in the barrier for electrons between insulators was no better than predicting none.", "caveats": ["By our own rule, a cell is partly crystallised if its cations' strongest Bragg peak is over half a perfect crystal's. Glassy ones have 0.15 to 0.4 of it, and some lie between.", "The hybrid's gaps of these glasses can miss those of real films by about 2 eV either way. Silica's is 9.9 eV against a measured 8.9 (Afanas'ev and Stesmans, 2000), and MgO's barriers on GaN are 2.3 eV for holes and 0.1 for electrons, against a measured 1.2 and 2.8 (Supardan and colleagues, 2019)."], "quench_ps": 14.4, "partly_crystallised": false, "density_g_cm3": 4.324, "optical_permittivity_zz": 3.52, "gap_ev": {"r2scan": 4.615, "hse06": 5.638, "dielectric_dependent_pbe0": 6.694, "dielectric_dependent_pbe0_with_vibrations": 6.424}, "cations": {"Be": {"anions_around": 3.538, "median_bond_angstrom": 1.597}, "Y": {"anions_around": 6.923, "median_bond_angstrom": 2.326}}, "largest_force_left_ev_angstrom": 0.042, "structure_from_learned_potential": {"lattice_angstrom": [[11.099, 0.0, 0.0], [0.0, 11.099, 0.0], [0.0, 0.0, 11.099]], "sites_fractional": [["Be", 0.2488, 0.8537, 0.4416], ["O", 0.0417, 0.2252, 0.8512], ["Be", 0.7166, 0.4762, 0.9356], ["O", 0.687, 0.1898, 0.7824], ["O", 0.0746, 0.8365, 0.04], ["O", 0.1805, 0.4916, 0.8176], ["O", 0.7161, 0.6247, 0.9724], ["Be", 0.767, 0.6035, 0.5096], ["O", 0.0212, 0.2454, 0.3023], ["Be", 0.6036, 0.692, 0.2661], ["O", 0.8963, 0.4424, 0.2364], ["Y", 0.1335, 0.0025, 0.9521], ["O", 0.9787, 0.9797, 0.2585], ["O", 0.453, 0.1546, 0.5175], ["Y", 0.3402, 0.556, 0.3065], ["O", 0.999, 0.4962, 0.4197], ["O", 0.549, 0.5645, 0.2362], ["O", 0.4877, 0.9559, 0.8074], ["O", 0.4178, 0.2076, 0.8132], ["O", 0.8877, 0.6876, 0.4903], ["O", 0.5776, 0.2045, 0.3304], ["O", 0.2548, 0.905, 0.3076], ["O", 0.2466, 0.7127, 0.4434], ["O", 0.0231, 0.6103, 0.9913], ["O", 0.7412, 0.5079, 0.4011], ["Be", 0.0676, 0.2804, 0.9766], ["Y", 0.2395, 0.2932, 0.7848], ["O", 0.2657, 0.2278, 0.3673], ["Be", 0.3158, 0.5448, 0.7803], ["Be", 0.7157, 0.4166, 0.514], ["Y", 0.5619, 0.9928, 0.4104], ["Y", 0.2606, 0.2751, 0.1695], ["Y", 0.4073, 0.8497, 0.1735], ["O", 0.9764, 0.3075, 0.0698], ["Y", 0.1124, 0.7962, 0.2177], ["O", 0.2321, 0.4783, 0.4968], ["Be", 0.1766, 0.6888, 0.7159], ["Y", 0.5136, 0.5428, 0.0346], ["O", 0.8448, 0.3309, 0.4753], ["O", 0.9082, 0.0617, 0.0427], ["Y", 0.9893, 0.5225, 0.7987], ["Be", 0.9606, 0.6271, 0.3951], ["Be", 0.0665, 0.7371, 0.9498], ["O", 0.1176, 0.7569, 0.8208], ["Y", 0.4727, 0.7105, 0.5511], ["O", 0.3113, 0.6738, 0.6998], ["O", 0.1592, 0.4624, 0.2299], ["O", 0.7431, 0.8577, 0.9892], ["Y", 0.3753, 0.0445, 0.6664], ["O", 0.0906, 0.635, 0.6187], ["Be", 0.0009, 0.0627, 0.1454], ["O", 0.6064, 0.4784, 0.8448], ["O", 0.9013, 0.6969, 0.743], ["Be", 0.8703, 0.4404, 0.3791], ["Be", 0.6684, 0.7501, 0.0392], ["Be", 0.1889, 0.6094, 0.5218], ["Y", 0.7564, 0.96, 0.1544], ["Be", 0.3285, 0.2094, 0.4886], ["Be", 0.5818, 0.2173, 0.483], ["O", 0.7507, 0.9586, 0.3709], ["O", 0.3625, 0.5864, 0.914], ["Y", 0.4816, 0.0865, 0.9609], ["Be", 0.8812, 0.3959, 0.594], ["Be", 0.3574, 0.4731, 0.5621], ["O", 0.2738, 0.6903, 0.1627], ["O", 0.6717, 0.094, 0.014], ["Y", 0.5522, 0.3312, 0.7317], ["O", 0.6788, 0.4112, 0.0669], ["O", 0.4341, 0.1941, 0.1252], ["O", 0.99, 0.6518, 0.2629], ["O", 0.5408, 0.001, 0.2095], ["O", 0.6929, 0.1237, 0.5345], ["O", 0.5092, 0.9081, 0.5796], ["O", 0.5371, 0.7404, 0.7474], ["O", 0.2172, 0.0553, 0.7839], ["O", 0.5191, 0.7488, 0.0352], ["Y", 0.8567, 0.5946, 0.1088], ["Y", 0.7984, 0.2516, 0.008], ["O", 0.3703, 0.445, 0.1353], ["Y", 0.1012, 0.3237, 0.4726], ["Y", 0.6487, 0.3838, 0.2607], ["Y", 0.7938, 0.0001, 0.8647], ["O", 0.981, 0.9432, 0.8259], ["O", 0.2318, 0.9569, 0.5329], ["Y", 0.3939, 0.7837, 0.8752], ["Y", 0.1419, 0.068, 0.3448], ["O", 0.8861, 0.134, 0.6928], ["O", 0.7149, 0.7357, 0.1853], ["O", 0.3745, 0.436, 0.6974], ["O", 0.9834, 0.8535, 0.6133], ["O", 0.6746, 0.6958, 0.5577], ["O", 0.4469, 0.5341, 0.4779], ["O", 0.139, 0.099, 0.1316], ["O", 0.2012, 0.3196, 0.9873], ["O", 0.7152, 0.8956, 0.7165], ["Be", 0.519, 0.1412, 0.217], ["Be", 0.9589, 0.2408, 0.7426], ["O", 0.5151, 0.7797, 0.3414], ["O", 0.0225, 0.1196, 0.4905], ["Y", 0.2112, 0.5224, 0.0301], ["O", 0.7867, 0.4954, 0.621], ["Be", 0.9867, 0.8188, 0.7632], ["O", 0.6046, 0.3434, 0.5386], ["Be", 0.7484, 0.1514, 0.6629], ["Be", 0.9717, 0.7099, 0.6068], ["Y", 0.8515, 0.143, 0.3904], ["Be", 0.0342, 0.4997, 0.2738], ["O", 0.8427, 0.4341, 0.8956], ["O", 0.9905, 0.3574, 0.6655], ["O", 0.2397, 0.2231, 0.5964], ["O", 0.3346, 0.9362, 0.0053], ["Be", 0.9361, 0.3029, 0.2042], ["Y", 0.7044, 0.6493, 0.7632], ["O", 0.7984, 0.2341, 0.2158], ["Y", 0.0699, 0.0259, 0.6529], ["Be", 0.572, 0.8823, 0.716], ["Y", 0.7909, 0.861, 0.5414]]}, "structure_after_r2scan": {"lattice_angstrom": [[11.073, -0.131, 0.056], [-0.131, 11.315, 0.004], [0.056, 0.004, 10.993]], "sites_fractional": [["Be", 0.2322, 0.8407, 0.4347], ["O", 0.0464, 0.2253, 0.8492], ["Be", 0.716, 0.4746, 0.9439], ["O", 0.6902, 0.2069, 0.7908], ["O", 0.0899, 0.8225, 0.0463], ["O", 0.18, 0.4834, 0.8173], ["O", 0.7147, 0.6183, 0.9897], ["Be", 0.7659, 0.599, 0.5184], ["O", 0.0551, 0.3249, 0.2871], ["Be", 0.598, 0.6946, 0.2724], ["O", 0.9022, 0.4662, 0.2242], ["Y", 0.1273, 0.9919, 0.9603], ["O", 0.9383, 0.0566, 0.2489], ["O", 0.4471, 0.1504, 0.5153], ["Y", 0.3517, 0.5638, 0.3066], ["O", 0.0102, 0.525, 0.4095], ["O", 0.5542, 0.5661, 0.2377], ["O", 0.4882, 0.9555, 0.8077], ["O", 0.4207, 0.2076, 0.8099], ["O", 0.883, 0.6817, 0.5002], ["O", 0.586, 0.1983, 0.3322], ["O", 0.2423, 0.8916, 0.2975], ["O", 0.2116, 0.7005, 0.4222], ["O", 0.0301, 0.6079, 0.9893], ["O", 0.745, 0.5093, 0.4011], ["Be", 0.0689, 0.2696, 0.9787], ["Y", 0.2418, 0.2901, 0.7865], ["O", 0.2537, 0.201, 0.365], ["Be", 0.3153, 0.5406, 0.777], ["Be", 0.7181, 0.4181, 0.511], ["Y", 0.5632, 0.9939, 0.4195], ["Y", 0.2752, 0.2616, 0.1711], ["Y", 0.416, 0.8545, 0.172], ["O", 0.972, 0.267, 0.0779], ["Y", 0.1419, 0.7382, 0.215], ["O", 0.2246, 0.4674, 0.4896], ["Be", 0.1788, 0.6823, 0.7056], ["Y", 0.513, 0.549, 0.0374], ["O", 0.863, 0.3417, 0.4682], ["O", 0.9184, 0.0557, 0.0207], ["Y", 0.9884, 0.519, 0.8017], ["Be", 0.9528, 0.6494, 0.3869], ["Be", 0.0773, 0.7315, 0.9474], ["O", 0.1251, 0.7522, 0.8153], ["Y", 0.474, 0.7082, 0.559], ["O", 0.3135, 0.6658, 0.6967], ["O", 0.1523, 0.5383, 0.2173], ["O", 0.7671, 0.844, 0.9948], ["Y", 0.3739, 0.0393, 0.6696], ["O", 0.0849, 0.6229, 0.6194], ["Be", 0.9874, 0.1194, 0.1252], ["O", 0.6105, 0.486, 0.8435], ["O", 0.9026, 0.6944, 0.7495], ["Be", 0.8766, 0.4566, 0.3736], ["Be", 0.6703, 0.7527, 0.0464], ["Be", 0.1448, 0.5843, 0.4926], ["Y", 0.7694, 0.9553, 0.1616], ["Be", 0.318, 0.1917, 0.4869], ["Be", 0.5776, 0.2171, 0.4839], ["O", 0.7516, 0.9588, 0.385], ["O", 0.3673, 0.5801, 0.9092], ["Y", 0.4872, 0.0854, 0.9554], ["Be", 0.8812, 0.3951, 0.5963], ["Be", 0.3468, 0.4745, 0.5605], ["O", 0.3186, 0.6842, 0.1397], ["O", 0.6781, 0.0827, 0.0171], ["Y", 0.5547, 0.3404, 0.7291], ["O", 0.6568, 0.3974, 0.0619], ["O", 0.4441, 0.1829, 0.1279], ["O", 0.9544, 0.7178, 0.2705], ["O", 0.5528, 0.9966, 0.218], ["O", 0.6846, 0.132, 0.545], ["O", 0.5095, 0.9039, 0.5832], ["O", 0.5346, 0.7438, 0.7546], ["O", 0.216, 0.0448, 0.7868], ["O", 0.5275, 0.7563, 0.0263], ["Y", 0.8674, 0.6285, 0.1168], ["Y", 0.7849, 0.253, 0.0047], ["O", 0.3677, 0.436, 0.1489], ["Y", 0.0971, 0.3116, 0.4804], ["Y", 0.6425, 0.3855, 0.2611], ["Y", 0.8051, 0.9903, 0.8687], ["O", 0.9877, 0.9346, 0.8215], ["O", 0.2283, 0.9429, 0.5295], ["Y", 0.3896, 0.7814, 0.881], ["Y", 0.1258, 0.0489, 0.3254], ["O", 0.8841, 0.1293, 0.6961], ["O", 0.703, 0.7515, 0.1938], ["O", 0.3715, 0.4317, 0.6943], ["O", 0.9893, 0.846, 0.611], ["O", 0.6722, 0.6871, 0.5675], ["O", 0.4415, 0.5373, 0.4813], ["O", 0.1379, 0.1071, 0.1296], ["O", 0.1987, 0.3188, 0.996], ["O", 0.7165, 0.8897, 0.7192], ["Be", 0.5317, 0.1325, 0.2181], ["Be", 0.9584, 0.2368, 0.7448], ["O", 0.5015, 0.7692, 0.3478], ["O", 0.0176, 0.1218, 0.4768], ["Y", 0.2167, 0.5144, 0.0252], ["O", 0.7851, 0.4879, 0.6239], ["Be", 0.9951, 0.813, 0.7608], ["O", 0.604, 0.3454, 0.5283], ["Be", 0.7459, 0.155, 0.6726], ["Be", 0.971, 0.7028, 0.6107], ["Y", 0.8355, 0.1505, 0.3944], ["Be", 0.0499, 0.4676, 0.2772], ["O", 0.8432, 0.4283, 0.9076], ["O", 0.9864, 0.3537, 0.6689], ["O", 0.2317, 0.2091, 0.5995], ["O", 0.3416, 0.9396, 0.0085], ["Be", 0.9335, 0.3246, 0.2025], ["Y", 0.7023, 0.6601, 0.7777], ["O", 0.8001, 0.2634, 0.2283], ["Y", 0.0732, 0.0228, 0.648], ["Be", 0.5717, 0.881, 0.7187], ["Y", 0.7944, 0.8511, 0.5444]]}, "run_times": ["r²SCAN and HSE06 on the channel's crystal in our DFT code (4 atoms): 11 s on 16 vCPUs (Intel Xeon).", "melt, quench and vibrations of the glass with PET-MAD, 6 runs (117 atoms): 1,626 to 2,444 s each on 4 vCPUs (AMD EPYC).", "r²SCAN relaxation of the glass in our DFT code, 6 runs (117 atoms): 111 to 686 s each on 16 vCPUs (AMD EPYC, Intel Xeon).", "levels of the glass in our DFT code, once with HSE06 and twice with dielectric-dependent PBE0, 6 runs (117 atoms): 167 to 436 s each on 16 vCPUs (AMD EPYC, Intel Xeon).", "melt and quench of the insulator on the channel with PET-MAD, 10 runs (303 atoms): 709 to 1,813 s each on 16 vCPUs (AMD EPYC, Intel Xeon).", "r²SCAN relaxation of the stack in our DFT code, 10 runs (393 atoms): 286 to 1,005 s each on 16 vCPUs (AMD EPYC, Intel Xeon)."]}